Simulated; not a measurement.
{"formula": "Np3O7F", "space_group": "Cmmm", "property": "Mössbauer parameters", "of": {"nucleus": "237Np"}, "method": {"name": "r²SCAN", "program": "dft", "known_error": "In our tests its isomer shifts missed 6 measured ones by 6 mm/s on average, of a range of 92."}, "notes": ["The parameters are for atoms at rest. They are calculated with harder PAW data than usual. Velocities are for the γ ray of 59.54 keV. They are calculated without the U, on the structure and in the magnetic order that r²SCAN+U gave. The coupling is eQVzz, for the ground level's tabulated quadrupole moment Q of +3886 mb (Stone, IAEA, INDC(NDS)-0833, 2021). A site's number counts its element's sites in the structure's order.", "The isomer shift is against NpAl₂, from the density at the nucleus by a straight line that is fitted to the measured shifts of 6 sites. So few sites, of which only one is in a metal, make the known error itself unsure. The one of Np(VI) was missed by 16 mm/s when it was left out of the fit. We haven't compared this nucleus's calculated couplings with measured ones.", "Spin–orbit coupling is left out, which can move the gradients at and beside Np. In our tests it moved some heavy elements' by next to nothing, and Bi's in Bi₂Se₃ by over half.", "The gradients are those of the magnetic state, whose order, uneven filling of the orbitals or slight distortion can give a site a gradient or an asymmetry that the structure's symmetry forbids.", "The remaining notes are on the crystal's structure and ground state.", "The ground state's moments on neptunium are the spins alone, without the orbital moments that spin–orbit coupling brings. The real moments on neptunium, and their order, may be quite different, or they may vanish.", "With spin–orbit coupling a gap in r²SCAN+U is usually too narrow, so it needn't be nearer the real one than the gap without.", "r²SCAN+U can choose the wrong magnetic order, or give one to a crystal that really has none."], "caution": "The crystal's structure or ground state is in some doubt; see the notes after the results.", "values": {"sites": {"Np1": {"isomer_shift_mm_per_s": -37, "quadrupole_coupling_mm_per_s": null}, "Np2": {"isomer_shift_mm_per_s": -32, "quadrupole_coupling_mm_per_s": null}}, "mean_isomer_shift_mm_per_s": -34}, "structure": {"cell": {"a": 6.906, "b": 11.877, "c": 4.107}, "sites": [["Np", "2a", 0, 0, 0], ["Np", "4i", 0, 0.3048, 0], ["O", "2d", 0, 0, 0.5], ["O", "4j", 0, 0.3058, 0.5], ["O", "8p", 0.1902, 0.1465, 0], ["F", "2b", 0.5, 0, 0]], "relaxed_in": "r²SCAN+U (U = 1 eV on Np)", "starting_structure": "a calculated one from the Alexandria database"}, "ground_state": {"method": "r²SCAN+U", "program": "dft", "energy_above_hull_meV_per_atom": 58, "magnetic_order": "antiferromagnetic"}, "notes_on_the_results": {"notes": ["At Np1 the calculation gives a quadrupole coupling eQVzz of −102.29 mm/s, from Vzz = −52.3 along b and η = 0.69, with Vzz in 10²¹ V/m².", "At Np2 the calculation gives a quadrupole coupling eQVzz of −48.42 mm/s, from Vzz = −24.7 along a and η = 0.71, with Vzz in 10²¹ V/m².", "No quadrupole coupling is given as a value, since the f shell may be partly filled, and this calculation can't be relied on for which of its orbitals are filled.", "No hyperfine field is given, since at Np it usually comes mostly from the 5f electrons' orbital moment, which needs spin–orbit coupling.", "The remaining notes are on the crystal's structure and ground state.", "An order of the f orbitals shifts atoms by up to 0.01 Å, which is averaged out in the structure that is given.", "The electrons with a U may settle in several states, and this is the lowest that a search found in this cell."]}, "run_times": {"this_property": ["r²SCAN single point (22 atoms, 32 k-points, spin-polarised): 2.8 min on 4 vCPUs (Intel Xeon).", "r²SCAN single point (22 atoms, 128 k-points, spin-polarised): 61 s on 16 vCPUs (AMD EPYC).", "r²SCAN single point with electric field gradients (22 atoms, 128 k-points, spin-polarised, 800 eV cutoff): 5.2 min on 16 vCPUs (Intel Xeon).", "Together these used 1.9 vCPU-hours."]}}